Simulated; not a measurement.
{"formula": "Mn3Pd4Al", "space_group": "I4/mmm", "property": "electric field gradients and quadrupole couplings", "method": {"name": "r²SCAN", "program": "our DFT code", "known_error": "In our tests on 74 crystals, none a known magnet or with a U, 83 quadrupole couplings lay typically 10% from the measured ones, but small ones can be far off, and in four salts with nearly degenerate d orbitals Fe's Mössbauer splittings were mostly 1.6 to 3 times too large."}, "notes": ["The gradients are for atoms at rest. Vzz is the tensor's principal value of largest size. A coupling is the size of eQVzz/h, for the isotope's tabulated quadrupole moment Q (Stone, IAEA, INDC(NDS)-0833, 2021). A site's number counts its element's sites in the structure's order.", "The gradient at Pd is what is left of large parts that cancel. In our repeats of gradients over 0.3 × 10²¹ V/m² that passed our other checks, our DFT code's and VASP's sizes differed by over a quarter at 3 of 36 sites of Pd and 12 of 55 of Pt.", "The remaining notes are on the crystal's structure and ground state.", "r²SCAN can give a metal moments that are too large, or that the real one lacks, and can choose the wrong order.", "r²SCAN's large moments on Mn made several metals' volumes over 5% too large in our tests."], "caution": "Some of these results are doubtful; see the notes after them.", "values": {"sites": {"Mn1": {"Vzz_1e21_V_per_m2": -1.93, "asymmetry": 0.0, "isotope": "55Mn", "quadrupole_coupling_size_MHz": 15.4, "highest_NQR_line_MHz": 4.61}, "Mn2": {"Vzz_1e21_V_per_m2": -2.09, "asymmetry": 0.0, "isotope": "55Mn", "quadrupole_coupling_size_MHz": 16.7, "highest_NQR_line_MHz": 5.01}, "Pd": {"Vzz_1e21_V_per_m2": 4.47, "asymmetry": 0.53, "isotope": "105Pd", "quadrupole_coupling_size_MHz": 71.3, "highest_NQR_line_MHz": 20.4}, "Al": {"Vzz_1e21_V_per_m2": -0.35, "asymmetry": 0.0, "Vzz_axis": "along c", "isotope": "27Al", "quadrupole_coupling_size_MHz": 1.24, "highest_NQR_line_MHz": 0.372}}}, "structure": {"cell": {"a": 4.059, "c": 14.254}, "sites": [["Mn", "2a", 0, 0, 0], ["Mn", "4e", 0, 0, 0.2503], ["Pd", "8g", 0, 0.5, 0.1207], ["Al", "2b", 0, 0, 0.5]], "relaxed_in": "r²SCAN", "starting_structure": "a calculated one from the Alexandria database"}, "ground_state": {"method": "r²SCAN", "program": "our DFT code", "energy_above_hull_meV_per_atom": 28, "magnetic_order": "ferrimagnetic", "kind_of_order_is_decided_in_this_method": false}, "notes_on_the_results": {"notes": ["By Löwdin's projections, Al's p orbital along the axis of Vzz holds 0.88 electrons, and the two across it 0.83 each on average. These counts move charge from anions to cations, so they compare only between sites with like neighbours, and to about 0.03 electron. In our tests an imbalance of under 0.2 electron followed the gradient poorly.", "At Mn1, Mn2 and Pd, a coarser mesh of k-points may change the gradient by up to a quarter, or by 0.04 × 10²¹ V/m² where it is small.", "The gradients are those of the magnetic state, whose order, uneven filling of the orbitals or slight distortion can give a site a gradient or an asymmetry that the structure's symmetry forbids. Where it makes a site's atoms differ, the largest is given. Vzz runs from +3.20 to +4.47 at Pd. An NQR line leaves out the hyperfine field of that order, which would split it.", "The remaining notes are on the crystal's structure and ground state.", "The magnetic order is undecided, since most of the net moment is that of Mn spins, alone or in chains or layers, on which the other spins' couplings largely cancel, and no order was obtained that differs only in that these alternate.", "In its magnetic order, a distortion shifts atoms by up to 0.02 Å, which is averaged out in the structure that is given."]}, "run_times": {"this_property": ["Our DFT code, r²SCAN single point with electric field gradients, 2 runs (8 atoms, spin-polarised): 47 s (1,728 k-points) and 68 s (3,200 k-points) on 16 vCPUs (AMD EPYC).", "Our DFT code, r²SCAN single point (8 atoms, 784 k-points, spin-polarised): 2.7 min on 4 vCPUs (Intel Xeon).", "Together these used 42 vCPU-minutes."]}}